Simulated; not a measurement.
{"formula": "Mg6Ni2Ag", "space_group": "Immm", "property": "orbital make-up of the electronic states", "method": {"name": "r²SCAN, with Löwdin's projections of the states", "program": "our DFT code", "known_error": "In our tests on 61 crystals, our DFT code and VASP agreed within 0.05 eV on a centre and 1 point on a share nine times in ten, but another choice of orbitals often changes a share by 10 to 60% of itself, and typically moves a centre by 0.1 eV, or by 0.3 for an early metal's d and 0.7 for a metal's p."}, "notes": ["Our DFT code projects the states on free atoms' orbitals, made orthogonal by Löwdin's method, and our own script averages over energy, so counts and shares are approximate.", "A shell's centre is the mean energy of the middle 80% of its filled states, over all its element's atoms, and its marks are the means around their 10% and 90% points. Its count includes its share of the bonds, so a formally empty shell has one too.", "Energies are from the Fermi level, and states are counted down to −12 eV. A shell may have gaps between its marks, so its centre is a mean and needn't be a level. Weight in a distant band can pull a mark far out, and the centre too.", "Densities of states are of both spins, and are converged to about 5%, except beside narrow peaks and in dips. Those at the Fermi level are averaged over about 0.1 eV, so beside a steep edge they take in its tail."], "caution": "Some of these results are doubtful; see the notes after them.", "structure": {"cell": {"a": 8.236, "b": 8.534, "c": 9.189}, "sites": [["Mg", "8l", 0, 0.2029, 0.171], ["Mg", "8m", 0.2951, 0, 0.2459], ["Mg", "8n", 0.3147, 0.2812, 0], ["Ni", "4e", 0.1487, 0, 0], ["Ni", "4i", 0, 0, 0.3759], ["Ag", "2b", 0, 0.5, 0.5], ["Ag", "2d", 0.5, 0, 0.5]], "relaxed_in": "r²SCAN", "starting_structure": "a calculated one from the Alexandria database"}, "values": {"filled_shells": {"Ni 3d": {"electrons_per_atom": 9.2, "centre_eV": -1.7, "lower_mark_eV": -2.6, "upper_mark_eV": -0.8}, "Ag 4d": {"electrons_per_atom": 9.9, "centre_eV": -5.43, "lower_mark_eV": -5.6, "upper_mark_eV": -4.9}}, "states_at_the_fermi_level_per_eV_per_atom": 0.41, "mean_states_per_eV_per_atom_in_ranges_from_the_fermi_level": {"−1.5 to 0 eV": 0.8, "−0.3 to 0 eV": 0.47, "0 to 0.3 eV": 0.44, "0 to 1.5 eV": 0.35}, "shares_at_the_fermi_level_percent": {"Ni 3d": 29, "Ag 4d": 1, "the rest": 71}, "states_at_the_fermi_level_per_eV_per_atom_of_its_element": {"Ni 3d": 0.52, "Ag 4d": 0.028}}, "ground_state": {"method": "r²SCAN", "program": "our DFT code", "energy_above_hull_meV_per_atom": 23, "magnetic_order": "none"}, "notes_on_the_results": {"notes": ["Within 1.5 eV of the Fermi level the density of states, per eV and atom and averaged over about 0.1 eV, is highest (1.72) at the lower end of that range. Within 1.5 eV of the Fermi level it is lowest (0.27) at +0.75 eV.", "The rest of the states lies in shells that aren't named, such as most elements' outer s, or in no orbital, as between the atoms. At the Fermi level it is so large that the named shells are a poor description. Most metals' empty p shells aren't projected on, so their neighbours' counts and shares take in part of that weight."]}, "run_times": {"this_property": ["Our DFT code, r²SCAN single point with density of states (18 atoms, 6×6×6 k-mesh, 11×11×11 k-mesh for the density of states): 64 s on 16 vCPUs (AMD EPYC)."]}}